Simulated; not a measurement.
{"formula": "LiZnP", "space_group": "F-43m", "property": "the band gap as a Kohn–Sham gap plus an explicit derivative discontinuity", "method": {"name": "the GLLB-SC potential, starting from the crystal as relaxed in r²SCAN", "program": "GPAW 26.7.0", "run_in": "GLLB-SC", "in_general": "Kuisma and colleagues' potential (2010) models exact exchange, and jumps when an electron is added. It runs self-consistently on the ground state's structure, in any antiferromagnetic order, without spin–orbit coupling. Against measured gaps (Tran and Blaha's list, 2017), at measured cells, ours err by 0.35 eV without bias for 29 common s–p semiconductors. They average 0.8 eV too high for 19 wide-gap insulators, and 0.9 too low for four copper(I) compounds. GPAW gives the levels and the discontinuity, and our own scripts find the band edges. Any check in JDFTx uses pseudopotentials from an atomic solver of our own, since it can't read GPAW's files."}, "structure": {"cell": {"a": 5.705}, "sites": [["Li", "4a", 0, 0, 0], ["Zn", "4b", 0.5, 0.5, 0.5], ["P", "4c", 0.25, 0.25, 0.25]], "relaxed_in": "r²SCAN", "starting_structure": "a measured one from the Crystallography Open Database"}, "values": {"band_gap_in_GLLB-SC_in_eV": 2.32, "excess_of_the_least_direct_gap_over_the_band_gap_in_GLLB-SC_in_eV": 0.31}, "notes_on_the_results": {"notes": ["Band gap in GLLB-SC, by GPAW, on the structure that r²SCAN gave: 2.32 eV, indirect, from Γ to X. The least direct gap is 2.63 eV, at Γ.", "The Kohn–Sham levels lie 1.60 eV apart, and the derivative discontinuity raises the empty ones by 0.72 eV.", "Band gap in r²SCAN itself, by our DFT code in the ground state: 1.58 eV, indirect, from Γ to X."]}, "run_times": {"this_calculation": ["GPAW, GLLB-SC ground state and band-edge search (3 atoms, 6×6×6 k-mesh): 18 s on 16 vCPUs (AMD EPYC)."]}}